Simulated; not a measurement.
{"subject": "Segregation of Ru in place of Ti to the coincidence interface of C54 TiSi2(001) with Ru(0001)", "series": ["Guests in place of Ti at the coincidence interface of C54 TiSi2(001) with Ru(0001), in which the guest changes", "Ru in place of Ti at the interfaces of TiSi2 (C54), in which the other material or the faces that meet changes"], "method": "Plane-wave PAW r²SCAN, at a cutoff of 450 eV, with no spin–orbit coupling, zero-point energy or entropy. The periodic cell has 132 sites and one guest for every 0.79 nm² of the interface, 9.5 Å from its images. Its size is fixed, and its second interface, whose atoms are held, is 14.9 Å away across the TiSi2. The learned potential PET-MAD proposed forms at the interface from 24 starts. r²SCAN relaxed 2 of those forms, mostly the likeliest to be lowest. The perfect crystal, in a cell of 96 sites, was searched likewise. Throughout, the perfect crystal included, the guest replaces one Ti atom. It may prefer another sort of site, which isn't compared here. A guest beside a vacancy wasn't tried, and a large one may lie lower there. Nor was it tried on the sites of the Ru or inside that, where it may lie lower. Relaxations ran to 0.015 eV/Å, looser than the program's default, on 6 k-points with a Gaussian smearing of 0.25 eV. Each energy is a single point on 31 k-points, at a smearing of 0.15 eV, with a search for lower electronic states, extrapolated to no smearing. In those the program solves a few k-points and interpolates to the rest, which isn't its default, and the search's trials take a coarser mesh. The other cells' meshes are about as dense. The other methods are such single points on r²SCAN's lowest structures, scaled to their own volume of TiSi2: PBEsol (360 eV, lengths × 0.996) and RPBE (360 eV, lengths × 1.0114). Neighbours are an element's atoms up to 1.25 times as far as its nearest. A segregation energy is a form's energy less that of the guest's lowest form in the perfect crystal, so a negative one means that the interface binds it. Whether the guest would dissolve or precipitate isn't tested.", "known_errors": "In our tests on 6 cases at interfaces, twice the area moved the lowest segregation energy by 0.04 eV on average (8% of the mean size, and at most 0.11 eV), and the change in the work of separation by 0.07 eV on average (8% of the mean size, and at most 0.18 eV). Harder searches on other potentials found a form over 0.05 eV lower, in the bulk or at the interface, in none of 20 random cases, and on the faces in 4 of 20. None of those tests had a compound wire or SiO2. ", "lab_check": "Too few measurements could be compared to pass or fail our segregation energies at interfaces. Against the only one, a loosely measured enthalpy at Al's interface with Al₂O₃, r²SCAN bound the guest too weakly, by 57% of the measured size.", "clean_interface": {"method": "r²SCAN", "surface_cells_of_wire_and_partner": [1, 3], "angle_between_their_shortest_lattice_vectors_deg": 29.9, "wire_strain_percent": 0, "partner_principal_strains_percent": [2.0, 1.4], "wire_thickness_A": 14.9, "partner_thickness_A": 8.4, "wire_atoms_in_a_full_layer": 12, "wire_atoms_added_at_the_interface": 0, "wires_outer_layers": [{"atoms": 12, "spacing_from_the_partners_first_layer_A": 1.99}], "pairs_across_the_interface": {"Si-Ru": {"shortest_A": 2.45, "within_3.08_A": {"pairs_per_nm2": 30.5, "mean_A": 2.51}}, "Ti-Ru": {"shortest_A": 2.61, "within_3.67_A": {"pairs_per_nm2": 15.3, "mean_A": 2.63}}}, "work_of_separation_J_m2": 4.92, "work_of_parting_one_layer_within_the_wire_J_m2": 3.43, "found_by": "learned potentials' searches over translations and the number of the wire's formula units, with the lowest forms relaxed in r²SCAN. The orientation and termination were chosen, and the interface was kept sharp."}, "in_the_perfect_crystal": [{"form": "in place of Ti", "r²SCAN": {"site_without_the_guest": {"neighbours": "10 Si at a mean 2.67 Å and 4 Ti at a mean 3.19 Å", "Voronoi_volume_A3": 14.0}, "guest_to_neighbours_A": {"Si": [2.53, 2.53, 2.53, 2.53, 2.77, 2.77, 2.77, 2.77, 2.79, 2.8], "Ti": [3.2, 3.2, 3.21, 3.21]}, "guest_Voronoi_volume_A3": 14.1, "largest_move_of_the_host_A": 0.05, "guest_Bader_charge_e": -0.68, "guest_Hirshfeld_moment_muB": 0.0}, "PBEsol": {"guest_Hirshfeld_moment_muB": 0.0}, "RPBE": {"guest_Hirshfeld_moment_muB": 0.0}}], "at_the_interface": [{"form": "in place of Ti, 1.1 Å from the plane (the tightest site)", "such_places_per_nm2": 5.09, "r²SCAN": {"site_without_the_guest": {"neighbours": "8 Si at a mean 2.70 Å, 3 Ru at a mean 2.63 Å and 2 Ti at a mean 3.14 Å", "Voronoi_volume_A3": 13.8}, "guest_to_neighbours_A": {"Si": [2.37, 2.37, 2.58, 2.58, 2.74, 2.76, 2.8, 2.8], "Ru": [2.78, 2.83, 2.85], "Ti": [3.0, 3.03]}, "guest_Voronoi_volume_A3": 13.4, "largest_move_of_the_host_A": 0.12, "guest_Bader_charge_e": -0.8, "guest_Hirshfeld_moment_muB": 0.0, "segregation_energy_eV": -0.38}, "PBEsol": {"guest_Hirshfeld_moment_muB": 0.0}, "RPBE": {"guest_Hirshfeld_moment_muB": 0.0}}, {"form": "in place of Ti, 3.2 Å from the plane (the roomiest site)", "such_places_per_nm2": 5.09, "r²SCAN": {"site_without_the_guest": {"neighbours": "10 Si at a mean 2.68 Å and 4 Ti at a mean 3.18 Å", "Voronoi_volume_A3": 14.2}, "guest_to_neighbours_A": {"Si": [2.53, 2.54, 2.56, 2.59, 2.69, 2.71, 2.79, 2.79, 2.8, 2.84], "Ti": [3.13, 3.2, 3.22, 3.25]}, "guest_Voronoi_volume_A3": 14.2, "largest_move_of_the_host_A": 0.09, "guest_Bader_charge_e": -0.67, "guest_Hirshfeld_moment_muB": 0.0, "segregation_energy_eV": 0.06}}], "lowest_form": {"segregation_energy_eV": {"r²SCAN": -0.38, "PBEsol": -0.32, "RPBE": -0.35}, "agreement": "The methods agree on the sign. In r²SCAN, PBEsol and RPBE the interface binds the guest. They span 0.06 eV, or 16% of the largest."}, "cohesion": {"method": "The cell is parted between its two materials by 13 Å of vacuum, with a dipole correction, and relaxed. The change in the work of separation is the guest's energy on the faces less that in its lowest form at the interface (Rice and Wang's measure), so a positive one strengthens it and a negative one embrittles it. This is ideal brittle parting, with no plasticity, and it matters only as far as the guest gathers there. r²SCAN relaxed 4 of the potential's forms on the faces. The two materials stay joined at the cell's second interface.", "lab_check": "This sort missed its lab check, of the sign of a guest's effect on adhesion. With the guest in the lowest form that counted on either face, r²SCAN (in some cases r²SCAN+rVV10) had the right sign in 12 of 13 cases where it lowers a measured adhesion, and in 6 of 11 where it raises one (3 of 11 before we found values on oxides' faces unsound, and stopped counting them). With the guest kept on the wire's face those were 9 of 13 and 9 of 11. Most of the measurements are loose, and a bare face can be far more reactive than a real one.", "with_the_guest_on_the_face_of_the_wire": {"form": "in place of Ti, 0.4 Å beneath the outermost plane of the face of TiSi2, though open to the vacuum", "r²SCAN": {"site_without_the_guest": {"neighbours": "8 Si at a mean 2.70 Å and 2 Ti at a mean 3.18 Å"}, "guest_off_that_site_A": 0.36, "guest_to_neighbours_A": {"Si": [2.35, 2.35, 2.61, 2.61, 2.63, 2.63, 2.63, 2.63], "Ti": [3.0, 3.0]}, "largest_move_of_the_host_A": 0.32, "guest_Bader_charge_e": -1.02, "guest_Hirshfeld_moment_muB": 0.0, "change_in_work_function_eV": 0.18, "segregation_energy_eV": -0.64}, "PBEsol": {"guest_Hirshfeld_moment_muB": 0.0}, "RPBE": {"guest_Hirshfeld_moment_muB": 0.0}, "change_in_work_of_separation_eV_per_guest": {"r²SCAN": -0.26, "PBEsol": -0.27, "RPBE": -0.26}, "at_this_coverage": {"r²SCAN": {"J_m2": -0.05, "percent_of_the_clean_work": -1.1}}, "agreement": "The methods agree on the sign. In r²SCAN, PBEsol and RPBE it lowers the work of separation of the interface. They span 0.01 eV, or 4% of the largest."}, "with_the_guest_on_the_face_of_the_other_material": {"form": "1.6 Å beyond the outermost plane of the face of Ru, with one Ti site left empty on the other face", "r²SCAN": {"site_without_the_guest": {"neighbours": "8 Si at a mean 2.70 Å and 2 Ti at a mean 3.18 Å"}, "guest_to_neighbours_A": {"Ru": [2.36, 2.36, 2.36]}, "largest_move_of_the_host_A": 0.37, "guest_Bader_charge_e": -0.07, "guest_Hirshfeld_moment_muB": 0.09, "change_in_work_function_eV": -0.41, "segregation_energy_eV": 2.43}, "PBEsol": {"guest_Hirshfeld_moment_muB": 0.0}, "RPBE": {"guest_Hirshfeld_moment_muB": 0.0}, "change_in_work_of_separation_eV_per_guest": {"r²SCAN": 2.81, "PBEsol": 2.95, "RPBE": 2.52}, "at_this_coverage": {"r²SCAN": {"J_m2": 0.57, "percent_of_the_clean_work": 11.6}}, "agreement": "The methods agree on the sign. In r²SCAN, PBEsol and RPBE it raises the work of this parting, which isn't the easiest. They span 0.43 eV, or 15% of the largest."}, "notes_on_the_results": {"doubts": ["The clean TiSi2 parts more easily within itself, so this isn't where the joint would break, and its own atoms may also gain by staying on the other face."]}}, "structure": {"about": "The lowest form at the interface, relaxed in r²SCAN, in Å, from the guest outwards. The interface is normal to z.", "cell": [[9.515, 0.0, 0.0], [4.715, 8.265, 0.0], [-1.969, -2.081, 23.231]], "atoms": "Ru 0.00 0.00 0.00; Si -0.08 -1.45 -1.87; Si 0.03 1.46 -1.87; Si 2.20 1.29 0.41; Si 2.18 -1.32 0.40; Si -2.39 1.29 0.41; Si -0.12 2.73 0.41; Ru 1.40 -0.06 2.41; Si -0.06 -2.77 0.41; Si -2.43 -1.35 0.41; Ru -0.92 1.29 2.34; Ru -0.91 -1.41 2.31; Ti 2.37 0.01 -1.84; Ti -2.41 0.00 -1.84; Ru 1.42 2.71 2.31; Ru 1.45 -2.82 2.33; Si -2.34 -2.69 -1.84; Si 2.32 2.71 -1.85; Si 2.41 -2.69 -1.84; Ru -3.33 -0.06 2.35; Si -2.44 2.71 -1.85; Si -1.17 -0.64 -3.99; Si 1.15 0.68 -3.99; Ru -0.16 -0.06 4.47; Ti -0.03 4.14 -1.80; Ru 3.80 1.32 2.31; Ti 1.20 -2.05 -3.99; Ti 4.64 0.01 0.22; Ti -1.22 2.08 -3.98; Ru 3.81 -1.43 2.27; Ti 2.30 -4.12 0.24; Ti -2.47 -4.13 0.24; Ru -0.93 -4.20 2.38; Ru -3.30 -2.81 2.33; Ru 2.23 1.31 4.46; Ru 2.25 -1.44 4.46; Ru -0.17 2.70 4.46; Ru -0.15 -2.82 4.46; Ru -2.54 1.31 4.45; Si 4.77 1.43 -1.86; Ru -2.52 -1.43 4.46; Si -4.80 -1.41 -1.87; Si -1.22 -3.46 -3.98; Si 4.63 2.78 0.41; Si 3.60 -0.64 -3.99; Si 1.20 3.50 -3.98; Si -3.62 0.68 -3.99; Si -4.81 -2.81 0.41; Ti -3.57 -2.05 -3.99; Ti 3.55 2.09 -3.99; Si 1.21 -0.65 -6.12; Si -1.23 0.70 -6.12; Ti 4.72 4.14 -1.80; Ti -1.19 -2.05 -6.11; Ti 1.17 2.09 -6.11; Ru -2.51 -4.19 4.46; Ru -4.91 -0.06 4.43; Ru 1.43 -0.07 6.55; Ru -0.95 1.32 6.53; Ru -0.93 -1.44 6.53; Ru 4.60 2.69 4.46; Si 3.53 0.69 -6.12; Si -3.55 -0.65 -6.12; Si 1.17 -3.44 -6.11; Ru 6.19 2.69 2.29; Si -1.18 3.48 -6.11; Ru -4.90 -2.81 4.46; Ru 1.42 2.69 6.53; Ru 1.45 -2.82 6.53; Ru -3.33 -0.07 6.56; Ti 3.57 -2.05 -6.11; Ru -5.69 -4.20 2.38; Ru 3.81 1.31 6.53; Ru -3.33 2.69 6.53; Ru -0.93 -4.20 6.56; Ru -3.31 -2.82 6.53; Si -3.59 -3.44 -6.11; Si 3.57 3.48 -6.11; Si -5.97 -3.46 -3.97; Si 5.96 3.50 -3.98; Ti 0.00 0.03 -8.24; Si 0.05 -2.71 -8.25; Si 2.34 -1.37 -8.25; Si -2.35 1.42 -8.25; Si -0.06 2.77 -8.25; Si -2.42 -1.37 -8.25; Si 2.41 1.42 -8.25; Ru -0.14 -0.06 8.71; Ti 5.93 2.09 -6.12; Ru -5.69 -1.44 6.53; Ru 2.21 1.30 8.63; Ru 2.23 -1.43 8.67; Ru -0.15 -2.83 8.63; Ru -0.17 2.70 8.67; Ru -2.55 1.30 8.63; Ru -2.52 -1.43 8.67; Ru -7.27 -4.19 4.45; Ti 4.75 0.03 -8.24; Ti 2.35 4.16 -8.24; Ru -5.69 -4.20 6.55; Si -4.70 -2.71 -8.25; Si 4.70 2.76 -8.25; Ru -2.50 -4.19 8.71; Ru -4.90 -0.06 8.71; Ru 4.59 2.70 8.67; Ru -4.91 -2.83 8.63; Si -0.06 -1.35 -10.37; Si 0.03 1.41 -10.38; Ti 2.37 0.03 -10.41; Ti -2.39 0.03 -10.41; Si -0.90 1.38 10.60; Si -0.84 -1.46 10.60; Ti 1.53 -0.05 10.77; Si -2.33 -2.72 -10.38; Si 2.30 2.78 -10.37; Si 2.43 -2.72 -10.38; Si -2.46 2.78 -10.37; Si 1.52 2.68 10.60; Si 1.51 -2.75 10.60; Ti -0.03 4.17 -10.41; Ti -3.23 -0.05 10.77; Si 3.86 1.38 10.60; Si -3.24 2.68 10.60; Si -3.25 -2.75 10.60; Si -4.81 -1.35 -10.37; Si 4.79 1.41 -10.38; Ti -0.82 -4.19 10.77; Ti 7.11 4.16 -8.24; Si -5.60 -1.46 10.60; Ru -7.26 -4.19 8.71; Ti 4.72 4.17 -10.41; Ti -5.58 -4.19 10.77"}, "run_times": ["relaxations with the learned potential PET-MAD, which propose the guest's sites, 3 runs (96 to 132 atoms): 68 to 188 s each on 16 vCPUs (AMD EPYC, Intel Xeon).", "r²SCAN relaxation, 12 runs (96 to 132 atoms): 79 to 1,460 s each on 8 vCPUs (AMD EPYC, AMD EPYC 9755, Intel Xeon).", "r²SCAN single point, with a search for lower electronic states, in the DFT code, 2 runs (96 atoms): 330 to 436 s each on 8 vCPUs (AMD EPYC).", "PBEsol stresses of the perfect crystal, for its lattice, in the DFT code (6 atoms): 76 s on 16 vCPUs (AMD EPYC).", "PBEsol single point, with a search for lower electronic states, in the DFT code, 2 runs (96 atoms): 211 to 216 s each on 8 vCPUs (AMD EPYC).", "RPBE stresses of the perfect crystal, for its lattice, in the DFT code (6 atoms): 59 s on 16 vCPUs (AMD EPYC).", "RPBE single point, with a search for lower electronic states, in the DFT code, 2 runs (96 atoms): 163 to 179 s each on 8 vCPUs (AMD EPYC).", "r²SCAN single point, with a search for lower electronic states, in the DFT code, 4 runs (132 atoms): 515 to 1,541 s each on 16 vCPUs (AMD EPYC, Intel Xeon).", "PBEsol single point, with a search for lower electronic states, in the DFT code, 3 runs (132 atoms): 452 to 750 s each on 16 vCPUs (AMD EPYC, Intel Xeon).", "PBEsol single point, with a search for lower electronic states, in the DFT code, 2 runs (132 atoms): 18 to 25 s each on one H200.", "RPBE single point, with a search for lower electronic states, in the DFT code, 4 runs (132 atoms): 291 to 564 s each on 16 vCPUs (AMD EPYC, Intel Xeon).", "r²SCAN single point, with a search for lower electronic states, in the DFT code (132 atoms): 56 s on one H200.", "r²SCAN single point, with a search for lower electronic states, in the DFT code, in which at least one calculation stopped for want of memory (132 atoms): 1,834 s on 16 vCPUs (Intel Xeon).", "r²SCAN single point, with a search for lower electronic states, in the DFT code (132 atoms): 1,824 s on 32 vCPUs (Intel Xeon).", "RPBE single point, with a search for lower electronic states, in the DFT code (132 atoms): 22 s on one H200."]}